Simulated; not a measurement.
{"material": "Sr₀.₅Pb₀.₅TiO₃/PbSnO₃ on KTaO₃(001)", "family": "junctions of perovskite oxides", "design": {"substrate": "KTaO3", "face": "001", "first": "Sr0.5Pb0.5TiO3", "second": "PbSnO3"}, "junction": "Sr₀.₅Pb₀.₅TiO₃/PbSnO₃ on KTaO₃(001)", "structure": "perovskite", "substrate": "KTaO₃", "face": "(001)", "method": {"program": "dft", "version": "0.2.0 for most permittivities and relaxations of superlattices", "settings": "PAW at 520 eV. Each layer is relaxed in r²SCAN as a strained bulk crystal. Its band edges are those of a dielectric-dependent hybrid, which is PBE0 with its share of exact exchange set once to the inverse of the layer's electronic permittivity in r²SCAN. r²SCAN adds the shifts from a finer k-mesh and from spin–orbit coupling. The potentials at the atoms of an r²SCAN superlattice line up the two layers, whose middles are held while the interfaces relax, and the barriers are the mean of its two interfaces'."}, "check_against_measurements": {"summary": "The barrier for holes was compared with five measured junctions (Schafranek et al., 2011; Treske et al., 2015; Baniecki et al., 2017; Kim et al., 2019; Hoffmann et al., 2026), which are too few for a verdict. Two of the five are photoemission values that their authors think 0.3 and 0.4 eV too small, and two more junctions were left out since laboratories disagree. Its mean error was 0.58 eV in a value, more than the measured values' mean size of 0.34 eV, and 0.43 eV in a change between two junctions, which beats predicting no change (0.73 eV) only through one of the five. Two barriers calculated as 1.1 eV were measured as 0.16 and 0.30 eV, and one calculated as −0.54 eV as 0.15 eV. HSE06, which hadn't been chosen beforehand, did better on the same five, with 0.37 eV in a value and 0.16 eV in a change. The barrier for electrons did worse than predicting no change, with a mean error of 1.2 eV on six junctions, whose values were derived from valence offsets and gaps, or from tunnelling fits that their authors call underestimates (Kim et al., 2017 and 2019; Cho et al., 2021). Alloys and the gaps are unchecked.", "properties": {"barrier for holes": {"bar": "missed, with too few cases, an error in a change of 0.43 eV, against a bar of 0.35 and 0.73 for predicting no change, and an error in a value of 0.58 eV, against a bar of 0.17", "least_change_taken_as_resolved": "0.75 eV"}}, "failed": {"barrier for electrons": "an error in a change of 0.83 eV, against a bar of 0.13 and 0.27 for predicting no change"}}, "warnings": "An alloy is one small ordered cell, the interfaces are undoped, and the atoms don't vibrate. Whether a layer could be grown, or would relax its strain, separate or take another structure, is untested. Each bulk layer keeps a centre of inversion, so a ferroelectric is calculated unpolarised. The superlattice's free planes can polarise. In five junctions with a titanate, barring their moves in the plane changed the r²SCAN line-up by up to 0.05 eV. Relaxed in the DFT code's r²SCAN, eleven alloys' lattice constants lay from 0.1% below to 0.8% above the interpolated ones, so an alloy's strains can be out by that much. Two B cations in equal amounts are in rock-salt order, whose gap may be far from a random alloy's. The layers share an AO plane at one interface and a BO₂ plane at the other, and the barriers are the mean of the two. Those planes leave no charge even where the cations' valences differ, so any electron gas is left out.", "definitions": "The barrier for electrons is the second layer's conduction edge less the first's, and that for holes is the first's valence edge less the second's. Of the four methods, the last is the result, and the only one that the check against measurements speaks of. The substrate only sets the lattice in the plane. Strain is positive under tension, against a lattice that in an alloy is interpolated linearly between calculated ones.", "barriers_from_the_first_layer_into_the_second_eV": {"r²SCAN": {"electrons": 0.265, "holes": 0.243}, "HSE06": {"electrons": 0.002, "holes": 0.355}, "dielectric-dependent hybrid": {"electrons": 0.104, "holes": 0.446}, "that hybrid with spin–orbit coupling": {"electrons": 0.098, "holes": 0.467}}, "calculated_alignment": "between straddling and staggered, as one barrier is under 0.1 eV", "layers": [{"material": "Sr₀.₅Pb₀.₅TiO₃", "is_an_ordered_model_of_an_alloy": true, "strains_along_the_cell_vectors_in_the_plane_percent": [1.79, 1.79], "principal_strains_in_the_plane_percent": [1.79, 1.79], "strain_along_the_growth_percent": -1.26, "mean_bonds_A": {"Ti–O": 1.979}, "mean_B_O_B_angles_degrees": {"in the plane": 173.8, "across the plane": 171.5}, "electronic_permittivity_r2scan": 6.56, "share_of_exact_exchange": 0.152, "orbitals_of_the_edges_r2scan": {"valence": {"O 2p": 0.749, "Pb 6s": 0.248}, "conduction": {"O 2p": 0.006, "Ti 3d": 0.993}}, "gap_eV": {"r²SCAN": 1.862, "HSE06": 2.687, "dielectric-dependent hybrid": 2.646, "that hybrid with spin–orbit coupling": 2.618}, "structure_before_relaxing_A": {"symbols": ["O", "O", "O", "O", "O", "O", "O", "O", "O", "O", "O", "O", "Ti", "Ti", "Ti", "Ti", "Sr", "Pb", "Sr", "Pb"], "cell": [[5.643, 0.0, 0.0], [0.0, 5.643, 0.0], [0.0, 0.0, 7.757182]], "positions": [[1.269675, 1.551825, -0.193939], [4.091175, 1.269675, 0.193939], [1.551825, 4.373325, -0.193939], [4.373325, 4.091175, 0.193939], [0.282136, 0.0, 1.939295], [2.539364, 2.8215, 1.939295], [1.269675, 1.551825, 4.07253], [4.091175, 1.269675, 3.684651], [1.551825, 4.373325, 4.07253], [4.373325, 4.091175, 3.684651], [-0.282136, 0.0, 5.817886], [3.103636, 2.8215, 5.817886], [0.0, 0.0, 0.0], [2.8215, 2.8215, 0.0], [0.0, 0.0, 3.878591], [2.8215, 2.8215, 3.878591], [2.8215, 0.0, 1.939295], [0.0, 2.8215, 1.939295], [2.8215, 0.0, 5.817886], [0.0, 2.8215, 5.817886]]}, "structure_after_relaxing_A": {"symbols": ["O", "O", "O", "O", "O", "O", "O", "O", "O", "O", "O", "O", "Ti", "Ti", "Ti", "Ti", "Sr", "Pb", "Sr", "Pb"], "cell": [[5.643, 0.0, 0.0], [0.0, 5.643, 0.0], [0.0, 0.0, 7.741387]], "positions": [[1.424603, 1.39687, 7.629526], [4.214669, 1.393126, 0.099387], [1.428331, 4.249874, 7.642], [4.218397, 4.24613, 0.111861], [0.151615, 0.008432, 1.935347], [2.684405, 2.812428, 1.935347], [1.424603, 1.39687, 3.982554], [4.214669, 1.393126, 3.771306], [1.428331, 4.249874, 3.97008], [4.218397, 4.24613, 3.758833], [5.491385, -0.008432, 5.80604], [2.958595, 2.830572, 5.80604], [0.0, 0.0, -0.0], [2.8215, 2.8215, 0.0], [0.0, 0.0, 3.870693], [2.8215, 2.8215, 3.870693], [2.808075, 0.000904, 1.935347], [-0.037243, 2.822831, 1.935347], [2.834925, -0.000904, 5.80604], [0.037243, 2.820169, 5.80604]]}}, {"material": "PbSnO₃", "is_an_ordered_model_of_an_alloy": false, "strains_along_the_cell_vectors_in_the_plane_percent": [-2.01, -2.01], "principal_strains_in_the_plane_percent": [-2.01, -2.01], "strain_along_the_growth_percent": 2.45, "mean_bonds_A": {"Sn–O": 2.056}, "mean_B_O_B_angles_degrees": {"in the plane": 157.0, "across the plane": 168.1}, "electronic_permittivity_r2scan": 5.57, "share_of_exact_exchange": 0.18, "orbitals_of_the_edges_r2scan": {"valence": {"O 2p": 0.755, "Pb 6s": 0.226, "Pb 6p": 0.008}, "conduction": {"O 2s": 0.135, "O 2p": 0.243, "Sn 5s": 0.579, "Pb 6s": 0.041}}, "gap_eV": {"r²SCAN": 2.37, "HSE06": 3.043, "dielectric-dependent hybrid": 3.196, "that hybrid with spin–orbit coupling": 3.183}, "structure_before_relaxing_A": {"symbols": ["O", "O", "O", "O", "O", "O", "O", "O", "O", "O", "O", "O", "Sn", "Sn", "Sn", "Sn", "Pb", "Pb", "Pb", "Pb"], "cell": [[5.643, 0.0, 0.0], [0.0, 5.643, 0.0], [0.0, 0.0, 8.244038]], "positions": [[1.269675, 1.551825, -0.206112], [4.091175, 1.269675, 0.206112], [1.551825, 4.373325, -0.206112], [4.373325, 4.091175, 0.206112], [0.282134, 0.0, 2.061009], [2.539366, 2.8215, 2.061009], [1.551825, 1.269675, 4.328131], [4.373325, 1.551825, 3.915906], [1.269675, 4.091175, 4.328131], [4.091175, 4.373325, 3.915906], [-0.282134, 0.0, 6.183028], [3.103634, 2.8215, 6.183028], [0.0, 0.0, 0.0], [2.8215, 2.8215, 0.0], [0.0, 0.0, 4.122019], [2.8215, 2.8215, 4.122019], [2.8215, 0.0, 2.061009], [0.0, 2.8215, 2.061009], [2.8215, 0.0, 6.183028], [0.0, 2.8215, 6.183028]]}, "structure_after_relaxing_A": {"symbols": ["O", "O", "O", "O", "O", "O", "O", "O", "O", "O", "O", "O", "Sn", "Sn", "Sn", "Sn", "Pb", "Pb", "Pb", "Pb"], "cell": [[5.643, 0.0, 0.0], [0.0, 5.643, 0.0], [0.0, -0.065002, 8.343797]], "positions": [[1.131389, 1.623586, 8.243473], [3.952889, 1.132911, 0.100324], [1.690111, 4.445086, 8.243473], [4.511611, 3.954411, 0.100324], [0.217048, -0.016251, 2.085949], [2.604452, 2.805249, 2.085949], [1.690111, 1.10041, 4.272222], [4.511611, 1.656087, 4.071575], [1.131389, 3.92191, 4.272222], [3.952889, 4.477587, 4.071575], [5.425952, -0.048752, 6.257847], [3.038548, 2.772748, 6.257847], [-0.0, -0.0, 0.0], [2.8215, 2.8215, 0.0], [0.0, -0.032501, 4.171898], [2.8215, 2.788999, 4.171898], [2.759022, -0.016251, 2.085949], [0.062478, 2.805249, 2.085949], [2.883978, -0.048752, 6.257847], [-0.062478, 2.772748, 6.257847]]}}], "superlattice": {"thicknesses_A": {"PbSnO₃": 22.9, "Sr₀.₅Pb₀.₅TiO₃": 25.2}, "atoms_held": [1, 3, 6, 8, 11, 14, 17, 20, 23, 26, 29, 31, 34, 36, 39, 42, 45, 48, 51, 53, 56, 59, 63, 66, 70, 73, 76, 79, 82, 85, 89, 92, 95, 98, 102, 105, 108, 111, 115, 118], "structure_before_relaxing_A": {"symbols": ["O", "O", "O", "O", "O", "O", "O", "O", "O", "O", "O", "O", "O", "O", "O", "O", "O", "O", "O", "O", "O", "O", "O", "O", "O", "O", "O", "O", "O", "O", "O", "O", "O", "Sn", "Sn", "Sn", "Sn", "Sn", "Sn", "Sn", "Sn", "Sn", "Sn", "Sn", "Pb", "Pb", "Pb", "Pb", "Pb", "Pb", "Pb", "Pb", "Pb", "Pb", "Pb", "O", "O", "O", "O", "O", "O", "O", "O", "O", "O", "O", "O", "O", "O", "O", "O", "O", "O", "O", "O", "O", "O", "O", "O", "O", "O", "O", "O", "O", "O", "O", "O", "O", "O", "O", "O", "O", "O", "O", "Ti", "Ti", "Ti", "Ti", "Ti", "Ti", "Ti", "Ti", "Ti", "Ti", "Ti", "Ti", "Ti", "Sr", "Sr", "Sr", "Pb", "Pb", "Pb", "Sr", "Sr", "Sr", "Sr", "Pb", "Pb", "Pb"], "cell": [[5.643, 0.0, 0.0], [0.0, 5.643, 0.0], [0.0, -0.178756, 48.10495]], "positions": [[1.131389, 1.509833, 48.004626], [1.131389, 1.623586, 8.243473], [1.131389, 1.558584, 16.58727], [3.952889, 1.067909, 8.444121], [3.952889, 1.002907, 16.787918], [1.690111, 4.331333, 48.004626], [1.690111, 4.445086, 8.243473], [1.690111, 4.380084, 16.58727], [4.511611, 3.889409, 8.444121], [4.511611, 3.824407, 16.787918], [0.217048, 5.626749, 2.085949], [0.217048, 5.561747, 10.429746], [0.217048, 5.496745, 18.773543], [2.604452, 2.805249, 2.085949], [2.604452, 2.740247, 10.429746], [2.604452, 2.675245, 18.773543], [1.690111, 1.10041, 4.272222], [1.690111, 1.035408, 12.616019], [1.690111, 0.970406, 20.959816], [4.511611, 1.656087, 4.071575], [4.511611, 1.591085, 12.415372], [4.511611, 1.526083, 20.759169], [1.131389, 3.92191, 4.272222], [1.131389, 3.856908, 12.616019], [1.131389, 3.791906, 20.959816], [3.952889, 4.477587, 4.071575], [3.952889, 4.412585, 12.415372], [3.952889, 4.347583, 20.759169], [5.425952, 5.594248, 6.257847], [5.425952, 5.529246, 14.601644], [3.038548, 2.772748, 6.257847], [3.038548, 2.707746, 14.601644], [3.038548, 2.642744, 22.945441], [-0.0, 0.0, 0.0], [-0.0, 5.577998, 8.343797], [-0.0, 5.512996, 16.687594], [2.8215, 2.756498, 8.343797], [2.8215, 2.691496, 16.687594], [-0.0, 5.610499, 4.171898], [-0.0, 5.545497, 12.515695], [-0.0, 5.480495, 20.859492], [2.8215, 2.788999, 4.171898], [2.8215, 2.723997, 12.515695], [2.8215, 2.658995, 20.859492], [2.759022, 5.626749, 2.085949], [2.759022, 5.561747, 10.429746], [2.759022, 5.496745, 18.773543], [0.062478, 2.805249, 2.085949], [0.062478, 2.740247, 10.429746], [0.062478, 2.675245, 18.773543], [2.883978, 5.594248, 6.257847], [2.883978, 5.529246, 14.601644], [5.580522, 2.772748, 6.257847], [5.580522, 2.707746, 14.601644], [5.580522, 2.642744, 22.945441], [1.424603, 1.218114, 24.768928], [1.424603, 1.218114, 32.510315], [1.424603, 1.218115, 40.251702], [4.214669, 1.21437, 24.980176], [4.214669, 1.21437, 32.721563], [4.214669, 1.21437, 40.46295], [4.214669, 1.393126, 0.099387], [1.428331, 4.071118, 24.781402], [1.428331, 4.071119, 32.522789], [1.428331, 4.071118, 40.264176], [4.218397, 4.067374, 24.99265], [4.218397, 4.067374, 32.734037], [4.218397, 4.067374, 40.475424], [4.218397, 4.24613, 0.111861], [0.151615, 5.472676, 26.816136], [0.151615, 5.472676, 34.557523], [0.151615, 5.472676, 42.29891], [2.684405, 2.633673, 26.816136], [2.684405, 2.633673, 34.557523], [2.684405, 2.633673, 42.29891], [1.424603, 1.218114, 28.863343], [1.424603, 1.218114, 36.60473], [1.424603, 1.218114, 44.346117], [4.214669, 1.21437, 28.652095], [4.214669, 1.21437, 36.393482], [4.214669, 1.21437, 44.134869], [1.428331, 4.071118, 28.850869], [1.428331, 4.071118, 36.592256], [1.428331, 4.071118, 44.333643], [4.218397, 4.067374, 28.639622], [4.218397, 4.067374, 36.381009], [4.218397, 4.067374, 44.122396], [5.491385, 5.455812, 22.945442], [5.491385, 5.455812, 30.686829], [5.491385, 5.455812, 38.428216], [5.491385, 5.455812, 46.169603], [2.958595, 2.651817, 30.686829], [2.958595, 2.651817, 38.428216], [2.958595, 2.651817, 46.169603], [-0.0, 5.464244, 24.880789], [-0.0, 5.464244, 32.622176], [-0.0, 5.464244, 40.363563], [2.8215, 2.642744, 24.880789], [2.8215, 2.642744, 32.622176], [2.8215, 2.642744, 40.363563], [2.8215, 2.8215, 0.0], [-0.0, 5.464244, 28.751482], [-0.0, 5.464244, 36.492869], [-0.0, 5.464244, 44.234256], [2.8215, 2.642744, 28.751482], [2.8215, 2.642745, 36.492869], [2.8215, 2.642745, 44.234256], [2.808075, 5.465148, 26.816136], [2.808075, 5.465149, 34.557523], [2.808075, 5.465148, 42.29891], [5.605757, 2.644076, 26.816136], [5.605757, 2.644076, 34.557523], [5.605757, 2.644076, 42.29891], [2.834925, 5.46334, 22.945442], [2.834925, 5.46334, 30.686829], [2.834925, 5.46334, 38.428216], [2.834925, 5.46334, 46.169603], [0.037243, 2.641414, 30.686829], [0.037243, 2.641414, 38.428216], [0.037243, 2.641414, 46.169603]]}, "structure_after_relaxing_A": {"symbols": ["O", "O", "O", "O", "O", "O", "O", "O", "O", "O", "O", "O", "O", "O", "O", "O", "O", "O", "O", "O", "O", "O", "O", "O", "O", "O", "O", "O", "O", "O", "O", "O", "O", "Sn", "Sn", "Sn", "Sn", "Sn", "Sn", "Sn", "Sn", "Sn", "Sn", "Sn", "Pb", "Pb", "Pb", "Pb", "Pb", "Pb", "Pb", "Pb", "Pb", "Pb", "Pb", "O", "O", "O", "O", "O", "O", "O", "O", "O", "O", "O", "O", "O", "O", "O", "O", "O", "O", "O", "O", "O", "O", "O", "O", "O", "O", "O", "O", "O", "O", "O", "O", "O", "O", "O", "O", "O", "O", "O", "Ti", "Ti", "Ti", "Ti", "Ti", "Ti", "Ti", "Ti", "Ti", "Ti", "Ti", "Ti", "Ti", "Sr", "Sr", "Sr", "Pb", "Pb", "Pb", "Sr", "Sr", "Sr", "Sr", "Pb", "Pb", "Pb"], "cell": [[5.643, 0.0, 0.0], [0.0, 5.643, 0.0], [0.0, -0.178756, 48.10495]], "positions": [[1.330653, 1.369716, 48.087783], [1.131389, 1.623586, 8.243473], [1.132823, 1.558094, 16.63427], [3.952889, 1.067909, 8.444121], [3.959536, 1.006119, 16.800824], [1.552484, 4.136379, 48.02631], [1.690111, 4.445086, 8.243473], [1.686274, 4.374584, 16.551878], [4.511611, 3.889409, 8.444121], [4.522855, 3.813376, 16.759503], [0.203451, 5.501049, 2.128423], [0.217048, 5.561747, 10.429746], [0.191199, 5.357257, 18.774357], [2.626661, 2.908105, 2.085661], [2.604452, 2.740247, 10.429746], [2.621812, 2.811583, 18.770643], [1.709783, 1.082708, 4.23073], [1.690111, 1.035408, 12.616019], [1.71009, 0.941725, 20.896984], [4.54213, 1.672593, 4.040488], [4.511611, 1.591085, 12.415372], [4.511529, 1.538518, 20.749595], [1.12238, 3.901621, 4.291568], [1.131389, 3.856908, 12.616019], [1.131374, 3.798535, 21.022295], [3.937644, 4.497194, 4.103968], [3.952889, 4.412585, 12.415372], [3.922774, 4.368224, 20.844382], [5.435533, 5.658598, 6.260766], [5.425952, 5.529246, 14.601644], [3.033677, 2.698413, 6.25295], [3.038548, 2.707746, 14.601644], [3.005869, 2.595277, 22.923451], [0.004431, -0.015811, 0.084382], [0.0, 5.577998, 8.343797], [0.001429, 5.513336, 16.686604], [2.8215, 2.756498, 8.343797], [2.824604, 2.689526, 16.685413], [0.006039, 5.608381, 4.189831], [0.0, 5.545497, 12.515695], [-0.013055, 5.478663, 20.854729], [2.832028, 2.781542, 4.15953], [2.8215, 2.723997, 12.515695], [2.803841, 2.653348, 20.851254], [2.792362, 5.536463, 2.071283], [2.759022, 5.561747, 10.429746], [2.761234, 5.440918, 18.812856], [0.115083, 2.84736, 2.07739], [0.062478, 2.740247, 10.429746], [0.05685, 2.730536, 18.749424], [2.876962, 5.628534, 6.254189], [2.883978, 5.529246, 14.601644], [5.582674, 2.742543, 6.262138], [5.580522, 2.707746, 14.601644], [5.487226, 2.56026, 22.950192], [1.483249, 1.227803, 24.833362], [1.424603, 1.218114, 32.510315], [1.393629, 1.308992, 40.277667], [4.261683, 1.20708, 24.987761], [4.214669, 1.21437, 32.721563], [4.162388, 1.229661, 40.47184], [4.081875, 1.333463, 0.189683], [1.489014, 4.087617, 24.780289], [1.428331, 4.071119, 32.522789], [1.436676, 4.156353, 40.261384], [4.265813, 4.08987, 24.913333], [4.218397, 4.067374, 32.734037], [4.232813, 4.098195, 40.450567], [4.262171, 4.125116, 0.127637], [0.144513, 5.459598, 26.806212], [0.151615, 5.472676, 34.557523], [0.13446, 5.564144, 42.309495], [2.850485, 2.681074, 26.809561], [2.684405, 2.633673, 34.557523], [2.668361, 2.719152, 42.305542], [1.498114, 1.216267, 28.824681], [1.424603, 1.218114, 36.60473], [1.393049, 1.318545, 44.314908], [4.284965, 1.224893, 28.650856], [4.214669, 1.21437, 36.393482], [4.15944, 1.242059, 44.109535], [1.471344, 4.070788, 28.844034], [1.428331, 4.071118, 36.592256], [1.434104, 4.163759, 44.356776], [4.251342, 4.10054, 28.678444], [4.218397, 4.067374, 36.381009], [4.21314, 4.110633, 44.187535], [5.548358, 5.588645, 22.920888], [5.521971, 5.487508, 30.690028], [5.491385, 5.455812, 38.428216], [5.48095, 5.620706, 46.152019], [3.0125, 2.640593, 30.683757], [2.958595, 2.651817, 38.428216], [2.902646, 2.608069, 46.205606], [-0.116649, 5.44194, 24.881086], [0.0, 5.464244, 32.622176], [0.000725, 5.318318, 40.357875], [2.651329, 2.636337, 24.860956], [2.8215, 2.642744, 32.622176], [2.847698, 2.537343, 40.378571], [2.874773, 2.803828, 0.056215], [-0.118088, 5.441354, 28.733246], [0.0, 5.464244, 36.492869], [0.009517, 5.307572, 44.243452], [2.65945, 2.643815, 28.755987], [2.8215, 2.642745, 36.492869], [2.876924, 2.538766, 44.249135], [2.711471, 5.453936, 26.81445], [2.808075, 5.465149, 34.557523], [2.821598, 5.352614, 42.304269], [5.361384, 2.587695, 26.812853], [5.605757, 2.644076, 34.557523], [5.723083, 2.390069, 42.303473], [2.758512, 5.43897, 22.962832], [2.778688, 5.458666, 30.697699], [2.834925, 5.46334, 38.428216], [2.860407, 5.41297, 46.183976], [-0.107956, 2.601823, 30.702019], [0.037243, 2.641414, 38.428216], [0.156098, 2.494511, 46.175254]]}}, "run_times": ["r²SCAN relaxation of a strained layer in the DFT code, 4 runs (20 atoms): 27 to 43 s each on 16 vCPUs (AMD EPYC).", "r²SCAN bands and permittivity of a strained layer in the DFT code, 2 runs (20 atoms): 78 to 108 s each on 16 vCPUs (AMD EPYC, Intel Xeon).", "r²SCAN, HSE06, dielectric-dependent hybrid and spin–orbit levels of a strained layer in the DFT code, 2 runs (20 atoms): 104 to 169 s each on 16 vCPUs (AMD EPYC).", "r²SCAN relaxation of the superlattice (120 atoms): 1,002 s on 16 vCPUs (Intel Xeon)."]}